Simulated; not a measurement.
{"formula": "MnPd4Al5", "space_group": "P4/mmm", "property": "magnetocrystalline anisotropy and orbital moments", "method": {"name": "r²SCAN with spin–orbit coupling, in the projected form, by second variation, summed by tetrahedra", "program": "dft", "known_error": "On 20 ferromagnetic metals in our tests, given their measured structures and orders, it had the measured easy direction for 16 and the anisotropy constant within a factor of two for 10, but another order can reverse its sign. r²SCAN has no unique form for spins that can tilt. On 60 random magnets with small cells, in the DFT code but with smearing, older PAW data and coarser k-meshes, the spin–orbit part in its multicollinear form, which we trust less, differed from the projected form's by a median of 21%, and had the other sign for 6. In the projected form, second variation came within 10% of self-consistent runs for 56 of the 58 of those that had both."}, "notes": ["These values belong to the calculated collinear order, which may well not be the real one, and another order would have others.", "The anisotropy is for 0 K, and includes the dipolar energy. We haven't tested the orbital moments against measurements.", "An element's sites are numbered as they come in the structure.", "The remaining notes are on the crystal's structure and ground state.", "r²SCAN can give a metal moments that are too large, or that the real one lacks, and can choose the wrong order."], "caution": "The crystal's structure or ground state is in some doubt; see the notes after the results.", "values": {"anisotropy_constant_MJ_per_m3": -0.053, "anisotropy_energy_meV_per_magnetic_atom": -0.047, "easy_plane_at_right_angles_to": "c", "direction_is_clear_of_the_k_point_error": false, "orbital_moments_μB": {"spins along c": {"Mn": 0.021}, "spins along a": {"Mn": 0.01}}}, "structure": {"cell": {"a": 3.005, "c": 15.719}, "sites": [["Mn", "1a", 0, 0, 0], ["Pd", "2g", 0, 0, 0.2024], ["Pd", "2g", 0, 0, 0.4001], ["Al", "1d", 0.5, 0.5, 0.5], ["Al", "2h", 0.5, 0.5, 0.1023], ["Al", "2h", 0.5, 0.5, 0.3017]], "relaxed_in": "r²SCAN", "starting_structure": "a calculated one from the Alexandria database"}, "ground_state": {"method": "r²SCAN", "program": "dft", "energy_above_hull_meV_per_atom": 40, "magnetic_order": "antiferromagnetic", "kind_of_order_is_decided_in_this_method": false}, "notes_on_the_results": {"notes": ["In the calculated order, spins are parallel out to 15.32 Å, and opposed in all of the Mn–Mn pairs at 15.72 Å and in all at 16.00 Å. The real crystal's pattern can be another.", "Spin–orbit coupling is added to the collinear state by second variation. In r²SCAN the spin moments within atomic spheres are Mn ±3.33, Al2 ±0.07 μB.", "The spins come out lying in the plane at right angles to c. Along c they cost 0.047 meV per magnetic atom more, so K = −0.053 MJ/m³, to within about 0.048 from the k-points and how they are summed. K is too near its error, so which direction is easier isn't settled.", "In meV per magnetic atom, the energy along a less that along c is made of +0.088 from spin–orbit coupling in second variation with smearing, +0.004 from removing the smearing and −0.139 from the dipolar fields between the atoms (without a sample's shape). Half the change in each element's spin–orbit energy is Mn +0.167, Pd −0.076, Al +0.002. That splits what two elements cause together equally between them, and would add up to the first part if second order were exact.", "Orbital moments are means over a site's atoms, projected on orthogonalised (Löwdin) atomic orbitals, in second variation, and positive where parallel to the atom's spin.", "The dipolar part is summed over the spin density of the run without spin–orbit coupling. It leaves out each atom's field on itself, taking an atom to be all the points that lie nearest to it. With touching spheres as the atoms, it would be −0.137 meV per magnetic atom, in place of −0.139.", "In its projected form, r²SCAN sees the spin density only along the direction that is being tested, so a tilt of the spins away from that direction has no exchange field.", "The finest k-mesh has 4,374 points. The directions' energies are summed on it by tetrahedra, which have no smearing but converge more slowly with the k-mesh. The density, the spin and orbital moments and the elements' shares have a Gaussian smearing of 0.1 eV. The PAW data and the cutoff, of 528 eV, are the defaults of the DFT code.", "The remaining notes are on the crystal's structure and ground state.", "The magnetic order is undecided, since the lowest states are too close to rank with confidence."]}, "run_times": {"this_property": ["r²SCAN single point (20 atoms, 162 k-points, spin-polarised): 27 s on 8 vCPUs (Intel Xeon).", "NumPy and SciPy, dipolar sum over the spin density: 11 s on 8 vCPUs (Intel Xeon).", "r²SCAN single point with force-theorem magnetic anisotropy, continued from the converged state, 3 runs (20 atoms, 162 k-points, spin-polarised): from 2.0 min to 13 min (4,374-point k-mesh for the non-self-consistent bands) on 8 vCPUs (Intel Xeon), summing to 23 min.", "Together these used 3.1 vCPU-hours."]}}